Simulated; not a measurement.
{"title": "Cl* + H* → HCl(g), at two neighbouring top atoms (Ge–Cl and Sn–H) on otherwise H-covered Ge(111)", "sort": "recombinative desorption", "process": "epitaxy on Ge from the vapour, or its doping, pretreatment or contamination", "equation": "Cl* + H* → HCl(g)", "surface": "H-covered Ge(111): unreconstructed. Each dangling bond bears H, except at the reacting site. The site is two neighbouring top atoms (Ge and Sn), of which the first bears Cl and the second H. In the equation, * marks a group on the surface.", "series": [{"series": "recombinative desorption, as the site's atoms change (reaction: Cl* + H* → HCl(g); crystal: Ge; face: (111); cover of the other sites: H; site: two neighbouring top atoms)", "what_changes": "the site's atoms", "here": "at two neighbouring top atoms (Ge–Cl and Sn–H)"}, {"series": "recombinative desorption, as the face changes (reaction: Cl* + H* → HCl(g); crystal: Ge; cover of the other sites: H; site's atoms: Ge and Sn)", "what_changes": "the face", "here": "(111), at two neighbouring top atoms (Ge–Cl and Sn–H)"}, {"series": "recombinative desorption, as the reaction changes (crystal: Ge; face: (111); cover of the other sites: H; site: two neighbouring top atoms; site's atoms: Ge and Sn)", "what_changes": "the reaction", "here": "Cl* + H* → HCl(g), at two neighbouring top atoms (Ge–Cl and Sn–H)"}], "method": {"slab": "The slab has 8 atomic layers, and was built at the bulk's r²SCAN+rVV10 lattice constants. Its lowest two layers are held, as is the underside's ending of H. The top's reconstruction and cover were chosen, and weren't tested against others. For this record DFT relaxed all but the 27 held atoms of the slab's 90 (SnGe₇₁H₁₇Cl), in a periodic cell of 12.00 by 12.00 Å at 120° (1.25 nm²) that is 30 Å high.", "dft": "Plane-wave PAW DFT in our DFT code, with a cutoff of 510 eV (around which the plane waves fade out), a 2×2 mesh of k-points shifted from Γ by 0.5 and 0.5 of a step, Gaussian smearing of 0.02 eV and a dipole correction. Each gas is one molecule in a box, at the same cutoff. Structures were converged on r²SCAN+rVV10's own forces, to 0.03 eV/Å unless a doubt says otherwise, by our optimiser, in which a learned potential only chooses the next point. Each energy is then a single point with a search for lower electronic states, magnetic ones included. The values in HSE06-D3(BJ), rev-vdW-DF2 and RPBE are such single points on r²SCAN+rVV10's structures, and not those methods' own minima or saddles. RPBE has no dispersion term, so can put a state that dispersion binds, as it does a large adsorbed molecule, far too high.", "search": "Paths were searched with the potential PET-MAD (PET-MAD-S 1.6, learned from r²SCAN without spin), with D3(BJ) added. From 1 choice of reacting atoms it relaxed 95 poses with the bonds half made, tried to climb from 1 of them to saddles, and drove the bonds from 10 other starts, and found 11 paths, repeats included. One of the lowest paths was then tried in DFT. A lower path, or another reaction altogether, may exist.", "zero_point_terms": "They are harmonic, from the vibrations of 9 atoms at and around the reacting bonds, with all the others held. Each is for r²SCAN+rVV10's own states, and needn't suit a method whose value is between others.", "warnings": "The optimiser's points go through the program's interface for dynamics, which can warn of a trajectory's energy whenever the search jumps to an unrelated structure. A real change of electronic state at a given structure shows against its single point, and is then listed as a doubt."}, "known_errors": ["This sort of step missed our check against measurements. Against 6 measured barriers to the desorption of H₂ from Si, Ge and diamond, and of HCl and HBr from Ge, with zero-point terms added and the lowest of our mechanisms for each, r²SCAN+rVV10 was off by 0.33 eV on average (15% of their mean size), and too high in 4. On the same structures the error was 0.34 eV (15%) in HSE06-D3(BJ), 0.43 eV (19%) in rev-vdW-DF2, 0.49 eV (21%) in RPBE. Of 8 differences over 0.3 eV between those cases, r²SCAN+rVV10 had the right sign in 8, and was off by 0.63 eV (39%) on average. Most of the references rest on desorption peaks with an assumed prefactor, and are uncertain by about 15%. The largest misses, on diamond, are each for one mechanism. ", "In 94 random steps of this kind, a second search with two to four times the tries found a path more than 0.1 eV lower, or one with no barrier, in 6, where barriers averaged 1.0 eV. Six slower ones hadn't ended, and neither search can find a mechanism that wasn't among its routes.", "On our structures, mostly of non-metals, VASP's single points repeated 133 of r²SCAN+rVV10's barriers to 0.008 eV on average (1% of their mean size), and 159 reaction energies to 0.012 eV (1%). A finer k-mesh moved such values by under 0.01 eV on average (under 1%), and by 0.17 eV at most.", "Energies are electronic ones, extrapolated to no smearing, with no zero-point, thermal or entropy terms and no spin–orbit coupling. They hold for this slab and coverage, and the slab's size wasn't varied for this case."], "doubts": ["Some of these results are doubtful; see the notes after them."], "reacting_bonds": {"site_and_mechanism": "the two groups join and leave", "bonds_to_form": ["Cl90–H89"], "bonds_to_break": ["Sn1–H89"], "bonds_free_to_break_or_stay": ["Ge5–Cl90"]}, "outcome": "No saddle was found. The path rose to a shallow minimum 1.78 eV above its start. So as far as it was followed, the step needs only the rise to the products apart. The rest of the way to the gas wasn't calculated.", "values": [{"quantity": "rise with no saddle", "definition": "The energy of the products apart less that of the surface before the step. r²SCAN+rVV10 found no saddle on the way. The other methods didn't test for one.", "eV": {"r²SCAN+rVV10": 1.97, "HSE06-D3(BJ)": 2.01, "rev-vdW-DF2": 1.53, "RPBE": 1.21}, "agreement": "The slab's 3 methods with dispersion span 0.48 eV, or 24% of r²SCAN+rVV10's value.", "zero_point_term_to_add_eV": {"r²SCAN+rVV10": -0.04}}, {"quantity": "reaction energy", "definition": "The energy of the products apart less that of the surface before the step. It's negative where the step releases energy. The surface after is the lowest of 3 relaxed forms.", "eV": {"r²SCAN+rVV10": 1.97, "HSE06-D3(BJ)": 2.01, "rev-vdW-DF2": 1.53, "RPBE": 1.21}, "agreement": "The slab's 3 methods with dispersion agree on the sign, and span 0.48 eV, or 24% of r²SCAN+rVV10's value. RPBE, without dispersion, has the same sign as r²SCAN+rVV10.", "zero_point_term_to_add_eV": {"r²SCAN+rVV10": -0.04}}, {"quantity": "reaction energy before anything leaves", "definition": "The energy of the path's end less that of the surface before the step.", "eV": {"r²SCAN+rVV10": 1.78, "HSE06-D3(BJ)": 1.98, "rev-vdW-DF2": 1.31, "RPBE": 1.15}, "agreement": "The slab's 3 methods with dispersion agree on the sign, and span 0.67 eV, or 38% of r²SCAN+rVV10's value. RPBE, without dispersion, has the same sign as r²SCAN+rVV10.", "zero_point_term_to_add_eV": {"r²SCAN+rVV10": -0.02}}, {"quantity": "desorption energy of what leaves", "definition": "The energy of the products apart less that of the path's end. It includes the surface's relaxation afterwards, and no barrier to it was searched for.", "eV": {"r²SCAN+rVV10": 0.19, "HSE06-D3(BJ)": 0.03, "rev-vdW-DF2": 0.22, "RPBE": 0.06}, "agreement": "The slab's 3 methods with dispersion agree on the sign, and span 0.19 eV, or 100% of r²SCAN+rVV10's value. RPBE, without dispersion, has the same sign as r²SCAN+rVV10.", "zero_point_term_to_add_eV": {"r²SCAN+rVV10": -0.02}}], "notes": ["In HSE06-D3(BJ) the total moment of the path's end doesn't fit the number of electrons, since levels are partly filled over the k-points. A state with a gap may lie lower in that method."], "states": {"about": "All of these are r²SCAN+rVV10's, unless a key names another method. An atom's number is its place in the cell, and a bonded neighbour is any atom within about 1.3 times the sum of the covalent radii, which at a saddle can be a mere contact. Energies count from the surface before the step, with any arriving gas far away. Stiff vibrations are the harmonic ones above 1300 cm⁻¹, of the atoms around the reacting bonds alone. Bader's charges are left out where their basins were doubtful, and on a slab with covalent bonds between like atoms, where their signs can mislead. Löwdin's are on another scale, and are too positive by the electrons that their orbitals miss, as their mean shows. Atoms' moments are Hirshfeld's. A slab's gap and edges are those of the whole thin slab at its k-points, surface states and underside included, so they aren't the material's own. Those points omit Γ, so they can overstate even the slab's gap, and serve only to compare states. Where a molecule has no bound empty level, its LUMO is a state of its box. The dipole is the whole cell's, and is positive where its positive end is on top.", "in_order": [{"state": "the surface before the step", "is": "a minimum", "energy_eV": 0.0, "lengths_Å": {"Cl90–H89": 4.02, "Sn1–H89": 1.72, "Ge5–Cl90": 2.2}, "stiff_vibrations_per_cm": [1863], "bonded_neighbours_Å": {"Sn1": "H89 1.72, Ge14 2.58, Ge13 2.58, Ge10 2.58", "Ge5": "Cl90 2.20, Ge18 2.42, Ge14 2.42, Ge17 2.44", "H89": "Sn1 1.72", "Cl90": "Ge5 2.20"}, "loewdin_charges_e": {"Sn1": 0.35, "Ge5": 0.32, "H89": -0.07, "Cl90": -0.28, "mean of all atoms": 0.03}, "gap_eV": {"r²SCAN+rVV10": 1.29, "HSE06-D3(BJ)": 1.63}, "band_edges_from_the_vacuum_eV": {"r²SCAN+rVV10": {"highest_filled": -4.92, "lowest_empty": -3.62}, "HSE06-D3(BJ)": {"highest_filled": -5.09, "lowest_empty": -3.46}}, "dipole_e_Å": -0.21}, {"state": "the path's start", "is": "a minimum", "energy_eV": 0.0, "lengths_Å": {"Cl90–H89": 4.03, "Sn1–H89": 1.72, "Ge5–Cl90": 2.2}}, {"state": "the path's end", "is": "a minimum", "energy_eV": 1.78, "lengths_Å": {"Cl90–H89": 1.31, "Sn1–H89": 2.6, "Ge5–Cl90": 3.83}, "stiff_vibrations_per_cm": [2531], "bonded_neighbours_Å": {"Sn1": "Ge13 2.65, Ge10 2.67, Ge14 2.68", "Ge5": "Ge17 2.44, Ge18 2.45, Ge14 2.45", "H89": "Cl90 1.31", "Cl90": "H89 1.31"}, "loewdin_charges_e": {"Sn1": 0.06, "Ge5": 0.05, "H89": 0.22, "Cl90": -0.2, "mean of all atoms": 0.03}, "moments_muB": {"cell": -1.0, "Ge5": -0.53}, "gap_eV": {"r²SCAN+rVV10": 0.0, "HSE06-D3(BJ)": 0.0}, "dipole_e_Å": -0.44}, {"state": "the surface after the step", "is": "a minimum", "bonded_neighbours_Å": {"Sn1": "Ge13 2.66, Ge10 2.67, Ge14 2.68", "Ge5": "Ge18 2.40, Ge14 2.40, Ge17 2.42"}, "loewdin_charges_e": {"Sn1": 0.08, "Ge5": 0.22, "mean of all atoms": 0.03}, "gap_eV": {"r²SCAN+rVV10": 0.31, "HSE06-D3(BJ)": 0.64}, "band_edges_from_the_vacuum_eV": {"r²SCAN+rVV10": {"highest_filled": -4.7, "lowest_empty": -4.39}, "HSE06-D3(BJ)": {"highest_filled": -4.84, "lowest_empty": -4.2}}, "dipole_e_Å": -0.1}, {"state": "the leaving gas", "is": "a molecule of HCl", "lengths_Å": {"Cl90–H89": 1.28}, "stiff_vibrations_per_cm": [2971], "bonded_neighbours_Å": {"H89": "Cl90 1.28", "Cl90": "H89 1.28"}, "loewdin_charges_e": {"H89": 0.28, "Cl90": -0.19, "mean of all atoms": 0.05}, "homo_lumo_gap_eV": {"r²SCAN+rVV10": 7.77, "HSE06-D3(BJ)": 8.29}}]}, "structures": {"about": "Positions in Å of the reacting groups and the atoms that hold them, with the vacuum along +z. The slab is periodic in its plane, so two bonded atoms may be printed a cell apart. The minima and saddles are r²SCAN+rVV10's.", "the path's start": "Sn1 0.01 2.31 18.30; Ge5 2.03 5.79 18.02; Ge10 0.01 -0.08 17.33; Ge13 -2.06 3.50 17.33; Ge14 2.08 3.47 17.32; Ge17 -0.02 6.93 17.32; Ge18 4.03 6.94 17.31; H89 0.01 2.29 20.02; Cl90 2.02 5.77 20.22", "the path's end": "Sn1 0.00 2.29 18.81; Ge5 2.01 5.75 18.14; Ge10 0.02 0.05 17.36; Ge13 -1.92 3.42 17.37; Ge14 1.96 3.41 17.37; Ge17 0.01 6.90 17.35; Ge18 4.00 6.91 17.32; H89 0.32 3.86 20.86; Cl90 0.51 4.95 21.56"}, "notes_on_the_results": {"doubts": ["In the path's end the total moment doesn't fit the number of electrons, since levels are partly filled. That is no true spin state of one reacting site.", "The program warned of the electronic state or energy of the path's end (uncompensated moments)."]}, "run_times": ["relaxations with the learned potential PET-MAD and D3(BJ) (90 atoms): 22 s on 8 vCPUs (AMD EPYC).", "search for the step's paths with the learned potential PET-MAD and D3(BJ) (90 atoms): 545 s on 16 vCPUs (AMD EPYC).", "r²SCAN+rVV10 relaxation in our DFT code, with the learned potential PET-MAD choosing the steps, 6 runs (88 to 90 atoms): 94 to 1,393 s each on 16 vCPUs (AMD EPYC, Intel Xeon).", "r²SCAN+rVV10 single point in our DFT code, with a search for lower electronic states, 8 runs (88 to 90 atoms): 225 to 483 s each on 16 vCPUs (AMD EPYC, AMD EPYC 9755, Intel Xeon).", "r²SCAN+rVV10 search for saddles and their ends in our DFT code, with the learned potential PET-MAD choosing the steps (90 atoms): 7,571 s on 16 vCPUs (Intel Xeon).", "r²SCAN+rVV10 relaxation of a molecule in our DFT code, with the learned potential PET-MAD choosing the steps (2 atoms): 18 s on 8 vCPUs (AMD EPYC).", "r²SCAN+rVV10 single point of a molecule in our DFT code, with a search for lower electronic states (2 atoms): 19 s on 8 vCPUs (AMD EPYC).", "rev-vdW-DF2 single point of a molecule in our DFT code, with a search for lower electronic states (2 atoms): 11 s on 8 vCPUs (AMD EPYC 9755).", "RPBE single point of a molecule in our DFT code, with a search for lower electronic states (2 atoms): 6 s on 8 vCPUs (AMD EPYC 9755).", "HSE06-D3(BJ) single point of a molecule in our DFT code, with a search for lower electronic states (2 atoms): 13 s on 8 vCPUs (AMD EPYC 9755).", "rev-vdW-DF2 single point in our DFT code, with a search for lower electronic states (90 atoms): 182 s on 16 vCPUs (Intel Xeon).", "RPBE single point in our DFT code, with a search for lower electronic states (90 atoms): 144 s on 16 vCPUs (AMD EPYC 9755).", "HSE06-D3(BJ) single point in our DFT code, with a search for lower electronic states (90 atoms): 27 s on one H100.", "rev-vdW-DF2 single points on 2 structures in our DFT code, with a search for lower electronic states (90 atoms): 877 s on 16 vCPUs (Intel Xeon).", "RPBE single points on 2 structures in our DFT code, with a search for lower electronic states (90 atoms): 567 s on 16 vCPUs (Intel Xeon).", "HSE06-D3(BJ) single points on 2 structures in our DFT code, with a search for lower electronic states (90 atoms): 51 s on one H100.", "r²SCAN+rVV10 force constants by finite differences in our DFT code, 3 runs (88 to 90 atoms): 938 to 6,848 s each on 16 vCPUs (Intel Xeon).", "r²SCAN+rVV10 force constants by finite differences in our DFT code (2 atoms): 30 s on 8 vCPUs (AMD EPYC 9755)."]}